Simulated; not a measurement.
{"formula": "CeHf3O8", "space_group": "P1", "property": "band gap", "method": {"name": "HSE06, without phonons or spin–orbit coupling, but for the values that name the coupling", "program": "dft", "known_error": "In our three tests on gaps that end in an empty f level, HSE06 without spin–orbit coupling lay 0 to 1.1 eV above the measured optical gap."}, "notes": ["The change that spin–orbit coupling makes to the gap is from HSE06 made self-consistent with it.", "Coordinates of k are in the reciprocal axes of the conventional cell."], "structure": {"cell": {"a": 5.154, "b": 5.175, "c": 5.311, "alpha": 91.42, "beta": 90.39, "gamma": 91.58}, "sites": [["Ce", "1a", 0, 0, 0], ["Hf", "1a", 0.0246, 0.5139, 0.4563], ["Hf", "1a", 0.4815, 0.5132, 0.9538], ["Hf", "1a", 0.4838, 0.0194, 0.513], ["O", "1a", 0.2192, 0.2694, 0.705], ["O", "1a", 0.244, 0.7559, 0.74], ["O", "1a", 0.2951, 0.7592, 0.2535], ["O", "1a", 0.2996, 0.2706, 0.2233], ["O", "1a", 0.6626, 0.1782, 0.8456], ["O", "1a", 0.7218, 0.6904, 0.6495], ["O", "1a", 0.8116, 0.6293, 0.1434], ["O", "1a", 0.8166, 0.1615, 0.365]], "relaxed_in": "r²SCAN", "starting_structure": "an ordered model of a disordered alloy, made by putting other elements into a structure from the Materials Project or the Crystallography Open Database and relaxing it with the learned potential PET-OMat"}, "values": {"band_gap_eV": 3.67, "gap_type": "indirect", "valence_top_at": "Γ", "conduction_bottom_at": "zone-boundary point k = (0.5, −0.5, 0.5)", "least_direct_gap_eV": 3.73, "least_direct_gap_at": "Γ", "band_gap_with_spin_orbit_eV": 3.54, "least_direct_gap_with_spin_orbit_eV": 3.59}, "ground_state": {"method": "r²SCAN", "program": "dft", "energy_above_hull_meV_per_atom": 56, "band_gap_eV": 2.2, "band_gap_with_spin_orbit_eV": 2.08, "magnetic_order": "none"}, "run_times": {"this_property": ["HSE06 single point with band energies, 2 runs (12 atoms): 58 s (36 k-points, bands at 3 k-points) and 2.4 min (72 k-points, bands at 6 k-points) on 16 vCPUs (AMD EPYC).", "HSE06+SOC single point with band energies (12 atoms, 36 k-points, bands at 3 k-points): 6.4 min on 16 vCPUs (AMD EPYC).", "Together these used 2.6 vCPU-hours."]}}